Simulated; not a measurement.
{"formula": "Li4NiRuO6", "space_group": "C2", "property": "band gap and magnetic moments under pressure", "method": {"name": "r²SCAN+U (U = 2.4 eV on Ni), from cells of slightly less and more volume with the shape and atoms relaxed, at 0 K", "program": "dft", "known_error": "In our tests of r²SCAN on nine mostly stiff crystals without moments, the gap's dE/d ln V was on average 1.0 eV from the measured one and its dE/dP 7 meV per GPa, though a soft crystal's error per GPa can be many times that, and those tests say nothing of a magnet's slopes."}, "notes": ["The remaining notes are on the crystal's structure and ground state.", "r²SCAN+U can choose the wrong magnetic order, or give one to a crystal that really has none."], "caution": "Some of these results are doubtful; see the notes after them.", "values": {"gap_slope_with_pressure_meV_per_GPa": 3.1, "gap_slope_with_log_volume_eV": -0.34, "least_direct_gap_slope_with_log_volume_eV": -0.23, "log_moment_slope_with_log_volume": 0.28, "hydrostatic_bulk_modulus_GPa": 112}, "structure": {"cell": {"a": 5.074, "b": 8.605, "c": 5.082, "beta": 110.71}, "sites": [["Li", "2a", 0, 0, 0], ["Li", "2a", 0, 0.3244, 0], ["Li", "2a", 0, 0.6466, 0], ["Li", "2b", 0, 0.1599, 0.5], ["Ni", "2b", 0, 0.4947, 0.5], ["Ru", "2b", 0, 0.8309, 0.5], ["O", "4c", 0.2219, 0.6589, 0.7314], ["O", "4c", 0.2495, 0.8374, 0.2816], ["O", "4c", 0.2419, 0.9841, 0.7426]], "relaxed_in": "r²SCAN+U (U = 2.4 eV on Ni)", "starting_structure": "a calculated one from the Open Quantum Materials Database"}, "ground_state": {"method": "r²SCAN+U", "program": "dft", "energy_above_hull_meV_per_atom": 1, "band_gap_eV": 0.88, "magnetic_order": "antiferromagnetic"}, "notes_on_the_results": {"notes": ["With 2% less and more volume (steps of 0.02 in ln V), and the shape and atoms relaxed, in the same magnetic order, the pressure changes by +2.34 and −2.13 GPa, which is a bulk modulus of 112 GPa. Each 1% of volume changes a by 0.32%, b by 0.27% and c by 0.42%, and the angles too.", "The r²SCAN+U gap changes by +6 meV when squeezed and by −7 meV when stretched, so dE/d ln V is −0.34 eV and dE/dP is 3.1 meV per GPa.", "The least direct gap changes by +4 meV when squeezed and by −5 meV when stretched, so its dE/d ln V is −0.23 eV and its dE/dP is 2.1 meV per GPa.", "The integral of the spin density's size, which is 0.36 μB per atom, changes by −0.56% when squeezed and by +0.57% when stretched, so d ln m/d ln V is 0.28.", "A slope of under 1 eV in the volume is within the method's error, so even its sign is unsure.", "The remaining notes are on the crystal's structure and ground state.", "The crystal has moments on Ru, which has no U, and in our tests on such compounds the gap in r²SCAN+U was typically a third of HSE06's.", "The ground state leaves out spin–orbit coupling, which is strong on Ru, and can change or remove the moments, and with them the order and any gap."]}, "run_times": {"this_property": ["r²SCAN+U relaxation in a fixed cell, 7 runs (24 atoms, 196 k-points, spin-polarised): from 16 s (2 steps) to 1.9 min (6 steps) on 16 vCPUs, summing to 7.8 min.", "r²SCAN+U single point with band energies, 3 runs (24 atoms, 196 k-points, bands at 60 k-points, spin-polarised): 31 to 49 s each on 16 vCPUs (Intel Xeon), summing to 2.1 min.", "Together these used 2.6 vCPU-hours."]}}